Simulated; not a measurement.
{"formula": "Y2Ag2Al3", "space_group": "C2/m", "property": "orbital make-up of the electronic states", "method": {"name": "r²SCAN, with Löwdin's projections of the states", "program": "our DFT code", "known_error": "In our tests on 61 crystals, our DFT code and VASP agreed within 0.05 eV on a centre and 1 point on a share nine times in ten, but another choice of orbitals often changes a share by 10 to 60% of itself, and typically moves a centre by 0.1 eV, or by 0.3 for an early metal's d and 0.7 for a metal's p."}, "notes": ["Our DFT code projects the states on free atoms' orbitals, made orthogonal by Löwdin's method, and our own script averages over energy, so counts and shares are approximate.", "A shell's centre is the mean energy of the middle 80% of its filled states, over all its element's atoms, and its marks are the means around their 10% and 90% points. Its count includes its share of the bonds, so a formally empty shell has one too.", "Energies are from the Fermi level, and states are counted down to −12 eV, or −17 for Y 4d and Al 3p. A shell may have gaps between its marks, so its centre is a mean and needn't be a level. Weight in a distant band can pull a mark far out, and the centre too.", "Densities of states are of both spins, and are converged to about 5%, except beside narrow peaks and in dips. Those at the Fermi level are averaged over about 0.1 eV, so beside a steep edge they take in its tail.", "The rest of the states lies in shells that aren't named, such as most elements' outer s, or in no orbital, as between the atoms. Most metals' empty p shells aren't projected on, so their neighbours' counts and shares take in part of that weight.", "The d shell of Y is wide enough to take in part of the neighbours' states, so its weight in the filled states and at the Fermi level can be too high."], "values": {"filled_shells": {"Y 4d": {"electrons_per_atom": 2.1, "centre_eV": -1.85, "lower_mark_eV": -5.8, "upper_mark_eV": -0.2}, "Ag 4d": {"electrons_per_atom": 9.7, "centre_eV": -5.57, "lower_mark_eV": -6.2, "upper_mark_eV": -4.7}, "Al 3p": {"electrons_per_atom": 2.5, "centre_eV": -2.71, "lower_mark_eV": -6.3, "upper_mark_eV": -0.5}}, "states_at_the_fermi_level_per_eV_per_atom": 0.38, "mean_states_per_eV_per_atom_in_ranges_from_the_fermi_level": {"−1.5 to 0 eV": 0.57, "−0.3 to 0 eV": 0.56, "0 to 0.3 eV": 0.35, "0 to 1.5 eV": 0.42}, "shares_at_the_fermi_level_percent": {"Y 4d": 50, "Al 3p": 33, "Ag 4d": 4, "the rest": 12}, "states_at_the_fermi_level_per_eV_per_atom_of_its_element": {"Y 4d": 0.67, "Ag 4d": 0.057, "Al 3p": 0.3}}, "structure": {"cell": {"a": 10.618, "b": 4.394, "c": 6.797, "beta": 115.23}, "sites": [["Y", "4i", 0.3507, 0, 0.2233], ["Ag", "4i", 0.3554, 0, 0.7593], ["Al", "2a", 0, 0, 0], ["Al", "4i", 0.1006, 0, 0.4311]], "relaxed_in": "r²SCAN", "starting_structure": "a calculated one from the Alexandria database"}, "ground_state": {"method": "r²SCAN", "program": "our DFT code", "energy_above_hull_meV_per_atom": 52, "magnetic_order": "none"}, "notes_on_the_results": {"notes": ["Within 1.5 eV of the Fermi level the density of states, per eV and atom and averaged over about 0.1 eV, is highest (0.73) at −0.80 eV. It stays above half of that from −1.93 to +0.03 eV, which reaches beyond those 1.5 eV. Within 1.5 eV of the Fermi level it is lowest (0.35) at +0.15 eV."]}, "run_times": {"this_property": ["Our DFT code, r²SCAN single point with density of states (7 atoms, 486 k-points, 3,179-point k-mesh for the density of states): 18 s on 16 vCPUs (AMD EPYC)."]}}